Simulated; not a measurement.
{"formula": "Ca3BiN", "space_group": "Pm-3m", "property": "barrier to an ion's migration", "of": {"ion": "N", "charge": -3, "mechanism": "vacancy", "path": "the easiest"}, "method": {"name": "r²SCAN in a supercell, on paths from nudged elastic bands in the learned potential PET-MAD", "program": "The DFT code, with UPET 0.3.1 and ASE 3.30 for the paths", "known_error": "Ions with a charge of over 2, whose supercells err more, weren't tested against measurements, but plain r²SCAN missed 15 measured barriers of other vacancies by 0.12 eV on average."}, "notes": ["The values leave out spin–orbit coupling.", "The remaining notes are on the crystal's structure and ground state.", "The ground state's two gaps alone don't show whether spin–orbit coupling has inverted the bands.", "Without spin–orbit coupling, the gap in r²SCAN of a compound of Pb, Bi or Po can be far wider than the real one, as it is in PbTe and Bi₂Te₃.", "With spin–orbit coupling a gap in r²SCAN is usually too narrow, unless the bands are inverted, so it needn't be nearer the real one than the gap without."], "caution": "Some of these results are doubtful; see the notes after them.", "values": {"barrier_eV": null}, "structure": {"cell": {"a": 4.885}, "sites": [["Ca", "3c", 0, 0.5, 0.5], ["Bi", "1a", 0, 0, 0], ["N", "1b", 0.5, 0.5, 0.5]], "relaxed_in": "r²SCAN", "starting_structure": "a measured one from the Crystallography Open Database"}, "ground_state": {"method": "r²SCAN", "program": "dft", "energy_above_hull_meV_per_atom": 0, "magnetic_order": "none"}, "notes_on_the_results": {"notes": ["No barrier is given, since with the charge of N as a simple ion, the vacancy's supercell has no gap left, so either that isn't its charge or the supercell is too small.", "The search ran in the learned potential PET-MAD, in a supercell of 80 atoms that repeats every 13.8 Å, with the crystal's lattice held. The vacancy is made by removing N³⁻, against a uniform background charge. A real vacancy may take a lower charge than that.", "Energies are counted from the vacancy's lowest form, and the potential's values, with the same correction for the cell's size, are in brackets. Those values and all of the potential's other figures below come from structures that the potential relaxed and DFT didn't. The hop calculated in r²SCAN is one of 6.91 Å along ⟨110⟩, with its saddle at 3.27 eV (4.04).", "The potential's own energies, on structures that it relaxed and DFT didn't, give 4.04 eV. Taken as they stand, DFT's give a path in all three directions at 3.27 eV, which includes −0.38 eV for the cell's size, from structures that the potential relaxed and DFT didn't. That figure fails a check, so it may be far off, and doesn't count as a value.", "In the supercell the potential has 4.42 eV for the saddle that limits its own easiest path, and on the same structures, with no atom moved, a second potential, PET-OMat, has 4.04 eV."]}, "run_times": {"this_property": ["The learned potential PET-MAD, relaxations and nudged elastic bands for a vacancy's hops, then single points of the smaller cell in PET-OMat (79 atoms, at least 2 paths, minima and saddles relaxed again with 319 atoms): 19 min on 16 vCPUs (AMD EPYC).", "The learned potential PET-MAD, finite-difference Hessian to precondition DFT's steps, 2 runs (79 atoms): 1.7 min each on 4 vCPUs (AMD EPYC).", "r²SCAN single point, 2 runs (79 atoms, 4 k-points, charged cell): 69 to 93 s each on 4 vCPUs (Intel Xeon).", "r²SCAN single point, 3 runs (79 atoms, 4 k-points, charged cell): 23 to 56 s each on 16 vCPUs (Intel Xeon), summing to 2.0 min.", "Together these used 6.1 vCPU-hours."]}}